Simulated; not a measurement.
{"formula": "CsTl2HCl4", "space_group": "Fmm2", "property": "band gap", "method": {"name": "HSE06, without phonons or spin–orbit coupling, but for the values that name the coupling", "program": "dft", "known_error": "In our tests on ten halides of Tl or Pb, HSE06 without spin–orbit coupling missed the measured gap by 0.3 eV on average, either way."}, "notes": ["The change that spin–orbit coupling makes to the gap is from HSE06 made self-consistent with it.", "In our tests on five halides of Tl or Pb, HSE06's gap with the coupling was 0.4 to 1.0 eV narrower than the measured one.", "Coordinates of k are in the reciprocal axes of the conventional cell."], "caution": "The crystal's structure or ground state is in some doubt; see the notes after the results.", "structure": {"cell": {"a": 9.758, "b": 12.341, "c": 7.792}, "sites": [["Cs", "4a", 0, 0, 0], ["Tl", "8b", 0.25, 0.25, 0.0204], ["H", "4a", 0, 0, 0.5818], ["Cl", "8c", 0, 0.2738, 0.7659], ["Cl", "8d", 0.1593, 0, 0.5944]], "relaxed_in": "r²SCAN+rVV10", "starting_structure": "a calculated one from the Alexandria database"}, "values": {"band_gap_eV": 2.8, "gap_type": "indirect", "valence_top_at": "zone-boundary point k = (0, 0, 1)", "conduction_bottom_at": "zone-boundary point k = (1, 0, 0)", "least_direct_gap_eV": 2.88, "least_direct_gap_at": "zone-boundary point k = (0, 0, 1)", "band_gap_with_spin_orbit_eV": 2.46, "least_direct_gap_with_spin_orbit_eV": 2.61}, "ground_state": {"method": "r²SCAN+rVV10", "program": "dft", "energy_above_hull_meV_per_atom": 83, "band_gap_eV": 2.34, "band_gap_with_spin_orbit_eV": 1.99, "magnetic_order": "none"}, "notes_on_the_results": {"notes": ["The remaining notes are on the crystal's structure and ground state.", "The crystal's relaxation moved far from the starting structure."]}, "run_times": {"this_property": ["HSE06 single point with band energies, 2 runs (8 atoms): 7 s (3×3×3 k-mesh, bands at 3 k-points) and 13 s (45 k-points, bands at 2 k-points) on 16 vCPUs.", "HSE06+SOC single point with band energies (8 atoms, 3×3×3 k-mesh, bands at 3 k-points): 3.2 min on 16 vCPUs (Intel Xeon).", "Together these used 57 vCPU-minutes."]}}